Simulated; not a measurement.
{"formula": "Ra2SrPuO6", "space_group": "P2_1/c", "property": "magnetic ground state among collinear orders", "method": {"name": "r²SCAN", "program": "dft", "known_error": "On compounds of Ce, Yb and the actinides in our tests, it told rightly whether a magnet has a net moment or is an antiferromagnet in 29 of 41, and gave moments to 30 of 43 that have no magnetic order."}, "notes": ["The moments are spins alone, and a site's is that within a sphere whose radius is about 0.4 of its atom's shortest bond.", "A label such as O1 counts that element's sites, in the structure's order.", "The values with spin–orbit coupling rest on a further run, with no atom moved and the spins started along c. All the others leave it out. A small change in an actinide's spin doesn't show that the coupling matters little.", "Nearly all the compounds of Ra from which the hull is built are copies of like elements' compounds, so a missing competing phase is likelier than usual.", "A partly filled 5f shell has several states in r²SCAN, and a calculation can end in one that is up to 0.1 eV per atom above the lowest, with another gap and another ranking of the magnetic orders.", "The moments on plutonium are the spins alone, without the orbital moment, which opposes the spin and is usually as large or larger. The real moments on plutonium, and their order, may be quite different, or they may vanish.", "r²SCAN puts the filled 5f levels of plutonium too high and the empty ones too low, so the real gap may be much wider than r²SCAN's, as it was by 1.5 to 2 eV in our tests of three dioxides."], "caution": "Some of these results are doubtful; see the notes after them.", "structure": {"cell": {"a": 6.349, "b": 6.28, "c": 10.877, "beta": 125.11}, "sites": [["Ra", "4e", 0.2544, 0.0158, 0.7509], ["Sr", "2a", 0, 0, 0], ["Pu", "2d", 0.5, 0, 0.5], ["O", "4e", 0.205, 0.0119, 0.2724], ["O", "4e", 0.2855, 0.7079, 0.0331], ["O", "4e", 0.3309, 0.2489, 0.0373]], "relaxed_in": "r²SCAN", "starting_structure": "a guess, made by putting other elements into another crystal's structure, with its cell estimated from like compounds, by learned potentials and a fit to DFT's volumes"}, "values": {"magnetic_order": "antiferromagnetic", "kind_of_order_is_decided_in_this_method": true, "net_moment_μB_per_formula_unit": 0.0, "site_moments_μB": {"Pu": [2.06, -2.06], "O1": [0.06, -0.06], "O2": [0.07, -0.07], "O3": [0.07, -0.07]}, "with_spin_orbit": {"sizes_of_spin_moments_μB": {"Pu": 0.01}}, "without_it_on_the_same_k_points": {"sizes_of_spin_moments_μB": {"Pu": 2.06}}, "list_of_orders": [{"order": "the ground state's order (spins opposed in none of the Pu–Pu pairs at 6.28 Å, all at 6.33 Å and all at 6.35 Å)", "energy_meV_per_magnetic_atom": -1.2}, {"order": "spins opposed in 2/3 of the Pu–Pu pairs at 6.28 Å, none at 6.33 Å and all at 6.35 Å", "energy_meV_per_magnetic_atom": -0.7}, {"order": "spins opposed in 2/3 of the Pu–Pu pairs at 6.28 Å, half at 6.33 Å and none at 6.35 Å", "energy_meV_per_magnetic_atom": -0.6}, {"order": "spins opposed in 1/3 of the Pu–Pu pairs at 6.28 Å, half at 6.33 Å and all at 6.35 Å", "energy_meV_per_magnetic_atom": -0.6}, {"order": "parallel spins", "energy_meV_per_magnetic_atom": 0}]}, "ground_state": {"method": "r²SCAN", "program": "dft", "energy_above_hull_meV_per_atom": 0}, "notes_on_the_results": {"notes": ["By their coarse meshes of k-points, the list's energies can be several meV off.", "Spins are parallel out to 6.28 Å, and opposed in all of the Pu–Pu pairs at 6.33 Å and in all at 6.35 Å. The spins form alternating (100) layers, 5.2 Å apart. With its spins parallel, the net moment is 2.00 μB per formula unit, which counts the spin outside the spheres too.", "This is the lowest state found from nine collinear starts. The list's distances and energies, per Pu, are from rougher runs with fewer k-points, on the structure relaxed from parallel spins. With the full k-points, and relaxed only where that promised a gain, this state lies 1.2 meV per Pu below parallel spins. Relaxing this order promised next to no gain, so its structure is the one to which the parallel start relaxed. The list leaves out further states, from −0.3 up.", "The ground state's band edges weren't searched for again with spin–orbit coupling, so its gap with that may be too wide.", "In a run with spin–orbit coupling, the spin density nearly cancels within each atom and over the cell, but it doesn't vanish. The magnetic orders were compared without the coupling, which can change which is lowest.", "A run with spin–orbit coupling can settle in several states, so it was started both afresh and from the saved density of a run without the coupling. A further start, from very small moments on Pu, ended 25 meV per Pu atom below the lower of those, which had a gap of 0.80 eV. So that further start gives the values with the coupling. In the state that is given, Pu's spin density nearly cancels within the atom, so its moment may exist only without the coupling. These starts can't rule out a still lower state. Each run that read the density was on the DFT code, and its time includes a repeat of the run that saved it."]}}